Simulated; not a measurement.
{"material": "A monolayer of NbOCl₂, of NbOI₂'s type, at +4% biaxial strain", "series": ["A monolayer of NbOCl₂: the biaxial strain changes"], "method": "Plane-wave PAW DFT in VASP, with static nuclei and a dipole correction, for a free-standing layer. It's relaxed in r²SCAN+rVV10 at 700 eV and 8×6 k-points, and everything is relaxed again in each of r²SCAN, PBEsol and LDA. The strain is from each method's own relaxed lattice (positive is tensile), and is held. No larger cell was tried, so an antipolar or other form could lie lower. HSE06 gives single points on the r²SCAN+rVV10 structures, at 450 eV and 6×4 k-points. Levels are generalised Kohn–Sham ones, on the mesh and the lines of symmetry, or for HSE06 on its mesh and at the main method's edges and valleys. Spin–orbit coupling is left out unless it's named, and starts with spin were tried in r²SCAN+rVV10. The layer's type of structure is assumed, and it may never have been made in that form. The polar form is tested by shaking it and relaxing it again without symmetry, in one cell. A reversal is the same in every cell, on the polar form's lattice. Its path is a climbing-image elastic band without symmetry, by way of the lowest of several forms that lie midway between the polarities. Any other of those that lies under that band's top gets a band too, and the lowest top, to within 1%, is the barrier. It's tested for a lower way beside it, by its curvatures or, if it's a midway form, by a shake. HSE06's barrier is only the highest of its energies at the summits and wells of r²SCAN+rVV10's path, and not its own saddle's. Real layers switch by nuclei and moving walls, so the barrier gives no coercive field or Curie temperature. The FFT grids are set by hand, so that compared runs share them, and VASP warns wherever one is under its accurate size.", "definitions": "The layer has metal–oxygen chains along x, which halogens bridge along y, in a rectangular cell of 8 atoms. Its polar shift is the metals' along x, from midway between their oxygens. The pairing is the difference between the long and short metal–metal distances along y. The polarisation is the dipole per area, from Berry phases on the straight way from no shift, and the effective charge is a metal's share of that dipole over the shift. The barrier is the top of the path over the polar form, with that form's lattice held.", "known_errors": ["Against measurements, r²SCAN+rVV10's mean absolute error, as a share of their mean, is 0.4% for lattice constants (16 values; 8% in changes between like cases, with 15 of 16 the right way; mark met); 21% for polar displacements in the types of NbOI₂ and CuInP₂S₆ (8 values, mostly too low; 33% in changes between like cases, with 5 of 5 the right way; mark missed); 5% for the metals' pairing in NbOI₂'s type (3 values, mostly too high; 16% in changes between like cases, with 3 of 3 the right way; mark met); and it's right on whether one cell is polar, antipolar or centred for 17 of 17 compounds (mark met). The marks are our own, and were set beforehand. Nearly all those measurements are of bulk crystals, and some at room temperature. They don't include the lattices of SnS, SnSe, GeS or GeSe, on which the methods differ far more.", "Polarisations and barriers weren't checked against measurements. In an early sample of these monolayers, r²SCAN+rVV10's barriers differ from the RPA's by 4.6% (4 cases, mostly above, and 8% at worst). A barrier depends steeply on the lattice. Repeats with other shakes and four times the search found no lower form, and moved the relaxed barriers by up to 0.2 meV a cell in SnS, GeSe and In₂Se₃, and 2.5 meV (0.9%) in CuInP₂S₆.", "In an early sample, Quantum ESPRESSO differs from VASP by 0.1% (2 cases, mostly below, and 0.8% at worst) in the polarisation, and 3.0% (2 cases, and 47% at worst) in the barrier. Each such percentage is the sum of the differences' sizes over the sum of the values'. A later case can differ by more than the sample's worst.", "Band edges and gaps weren't checked against measurements. These methods' gaps, HSE06's included, are usually under a free layer's quasiparticle gap."], "verdict": {"r²SCAN+rVV10": "The polar form is a local minimum.", "r²SCAN": "The polar form is a local minimum.", "PBEsol": "The polar form is a local minimum.", "LDA": "The polar form is a local minimum.", "methods_agree_on_whether_it_has_a_stable_polar_form": "yes"}, "form_relaxed_from_a_polar_start": {"r²SCAN+rVV10": {"lattice_A": [4.02, 6.947], "thickness_A": 3.83, "polar_shift_A": 0.235, "pairing_A": 0.918}, "r²SCAN": {"lattice_A": [4.036, 6.981], "thickness_A": 3.83, "polar_shift_A": 0.248, "pairing_A": 0.926}, "PBEsol": {"lattice_A": [4.023, 6.916], "thickness_A": 3.79, "polar_shift_A": 0.233, "pairing_A": 0.888}, "LDA": {"lattice_A": [3.974, 6.854], "thickness_A": 3.77, "polar_shift_A": 0.196, "pairing_A": 0.869}, "r²SCAN+rVV10_bonds_A": ["Nb: 1 O at 1.78, 1 O at 2.25, 2 Cl at 2.45, 2 Cl at 2.55"], "tension_along_x_and_y_N_per_m": {"r²SCAN+rVV10": [3.39, 2.92], "r²SCAN": [3.12, 2.9], "PBEsol": [3.17, 2.73], "LDA": [3.95, 2.81]}, "polarisation_pC_per_m": {"r²SCAN+rVV10": 228.0, "r²SCAN": 235.0, "PBEsol": 231.0, "LDA": 208.0, "HSE06": 224.0}, "effective_charge_e": {"r²SCAN+rVV10": 8.5, "r²SCAN": 8.3, "PBEsol": 8.6, "LDA": 9.0, "HSE06": 8.3}, "gap_eV": {"r²SCAN+rVV10": 1.294, "r²SCAN": 1.32, "PBEsol": 1.017, "PBEsol with spin–orbit coupling": 1.015, "LDA": 0.89, "HSE06": 2.066}, "valence_and_conduction_edges_against_the_vacuum_above_eV": {"r²SCAN+rVV10": [-6.102, -4.808], "r²SCAN": [-6.087, -4.767], "PBEsol": [-5.799, -4.781], "PBEsol with spin–orbit coupling": [-5.798, -4.784], "LDA": [-5.987, -5.098], "HSE06": [-6.558, -4.492]}, "their_places": {"r²SCAN+rVV10": ["X", "Y"], "PBEsol with spin–orbit coupling": ["X", "Y"], "HSE06": ["X", "Y"]}}, "other_forms'_energies_on_that_lattice_meV_per_cell": {"with no polar shift": {"r²SCAN+rVV10": 353.06, "r²SCAN": 411.19, "PBEsol": 337.24, "LDA": 198.62, "HSE06": 483.51}, "with the cell's two metals shifted opposite ways": {"r²SCAN+rVV10": 18.49, "r²SCAN": 19.31, "PBEsol": 16.81, "LDA": 12.21}}, "reversal_with_the_lattice_held": {"barrier_meV_per_cell": {"r²SCAN+rVV10": 176.4, "r²SCAN": 204.93, "PBEsol": 168.71, "LDA": 99.83, "HSE06": 239.52}, "methods_agree_that_the_top_is_above_the_polar_form": "yes", "route": {"r²SCAN+rVV10": "By the form with the cell's two metals shifted opposite ways, with a top on each side of that.", "r²SCAN": "By the form with the cell's two metals shifted opposite ways, with a top on each side of that.", "PBEsol": "By the form with the cell's two metals shifted opposite ways, with a top on each side of that.", "LDA": "By the form with the cell's two metals shifted opposite ways, with a top on each side of that."}, "r²SCAN+rVV10_path": {"note": "The second half is the first one's image.", "distance_over_all_atoms_A": [0.0, 0.07, 0.16, 0.24, 0.35, 0.47], "energy_meV_per_cell": [0.0, 9.9, 108.3, 176.4, 76.6, 18.5], "polar_shift_A": [0.24, 0.23, 0.17, 0.12, 0.04, 0.0], "bonds_at_the_top_A": ["Nb: 1 O at 1.77, 1 O at 2.25, 2 Cl at 2.45, 2 Cl at 2.55", "Nb: 2 O at 2.01, 2 Cl at 2.45, 2 Cl at 2.55"], "largest_force_left_at_the_top_eV_per_A": 0.016}}, "r²SCAN+rVV10_structure_relaxed_from_a_polar_start": {"cell_A": [[4.0202, 0.0, 0.0], [0.0, 6.9474, 0.0], [0.0, 0.0, 18.0]], "fractional_positions": {"Nb": "0.0578 0.7830 0.5000; 0.0578 0.2170 0.5000", "O": "0.4993 0.7784 0.5000; 0.4993 0.2216 0.5000", "Cl": "0.0010 0.0000 0.6065; 0.0010 0.0000 0.3935; 0.9928 0.5000 0.5894; 0.9928 0.5000 0.4106"}}, "run_times": ["r²SCAN+rVV10 relaxation in VASP, 5 runs (8 atoms): 391 to 1,818 s each on 16 vCPUs (AMD EPYC, Intel Xeon).", "r²SCAN+rVV10 single point and bands in VASP (8 atoms): 339 s on 32 vCPUs (AMD EPYC).", "r²SCAN+rVV10 relaxation in VASP, 3 runs (8 atoms): 871 to 1,030 s each on 32 vCPUs (AMD EPYC).", "r²SCAN+rVV10 elastic band in VASP, 4 runs (8 atoms): 1,859 to 2,290 s each on 32 vCPUs (AMD EPYC, Intel Xeon).", "r²SCAN+rVV10 Berry phases in VASP (8 atoms): 1,119 s on 32 vCPUs (Intel Xeon).", "r²SCAN relaxation in VASP, 3 runs (8 atoms): 602 to 1,886 s each on 16 vCPUs (AMD EPYC).", "r²SCAN single point and bands in VASP (8 atoms): 399 s on 32 vCPUs (Intel Xeon).", "r²SCAN relaxation in VASP, 3 runs (8 atoms): 653 to 1,031 s each on 32 vCPUs (AMD EPYC, Intel Xeon).", "r²SCAN elastic band in VASP, 3 runs (8 atoms): 1,841 to 2,344 s each on 32 vCPUs (AMD EPYC).", "r²SCAN Berry phases in VASP (8 atoms): 1,472 s on 32 vCPUs (Intel Xeon).", "PBEsol relaxation in VASP, 6 runs (8 atoms): 325 to 1,185 s each on 16 vCPUs (AMD EPYC).", "PBEsol single point and bands in VASP (8 atoms): 381 s on 16 vCPUs (Intel Xeon).", "PBEsol single point and bands with spin–orbit coupling in VASP (8 atoms): 913 s on 32 vCPUs (AMD EPYC).", "PBEsol elastic band in VASP, 2 runs (8 atoms): 1,876 to 2,827 s each on 32 vCPUs (AMD EPYC).", "PBEsol Berry phases in VASP (8 atoms): 524 s on 32 vCPUs (AMD EPYC).", "LDA relaxation in VASP, 6 runs (8 atoms): 379 to 983 s each on 16 vCPUs (AMD EPYC, Intel Xeon).", "LDA single point and bands in VASP (8 atoms): 573 s on 16 vCPUs (AMD EPYC).", "LDA elastic band in VASP, 2 runs (8 atoms): 1,893 to 2,087 s each on 32 vCPUs (AMD EPYC).", "LDA Berry phases in VASP (8 atoms): 616 s on 32 vCPUs (AMD EPYC).", "HSE06 single point in VASP, 4 runs (8 atoms): 1,031 to 2,017 s each on 32 vCPUs (AMD EPYC).", "r²SCAN+rVV10 single points with spin in VASP (8 atoms): 1,645 s on 32 vCPUs (AMD EPYC).", "r²SCAN+rVV10 single points with spin in VASP (8 atoms): 1,505 s on 16 vCPUs (Intel Xeon).", "HSE06 Berry phases in VASP (8 atoms): 1,463 s on 16 vCPUs (AMD EPYC)."]}